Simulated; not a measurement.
{"material": "AlN with Lu on 16.7% of the cation sites, as a (0001) film at +3% biaxial strain", "wanted": "its permittivity, stiffness and piezoelectric constants", "series": ["AlN with 8 X on cation sites, in a cell of 48 formula units, as a film at +3% strain: the element X changes", "AlN with n Lu on cation sites, in a cell of 48 formula units, as a film at +3% strain: the number n changes", "AlN with 8 Lu on cation sites, in a cell of 48 formula units, as a film: the strain changes"], "method": "Plane-wave PAW DFT in our DFT code, at 0 K, in a neutral periodic cell of 48 formula units, Al40Lu8N48, with a smooth cutoff centred at 570 eV (510 in HSE06). Structures were searched with the learned potential PET-MAD, and relaxed on the forces of r²SCAN+rVV10. The cations are in one fixed quasi-random arrangement. The film is a bulk cell with no surfaces, whose plane is held at this strain from the same composition's stress-free wurtzite phase (positive is tensile). Its height is free. Values in r²SCAN, PBEsol and LDA are each relaxed again in that functional, on its own lattice. Gaps are between the last filled and the first empty level on four k-points that include Γ, after a search for lower electronic states, and HSE06's are on the r²SCAN+rVV10 structures. Optical permittivities and Born charges are by perturbation theory, on k-points that our DFT code refines. The ions' harmonic response, the stiffness and the Berry phases are by finite differences on the k-point (¼, ¼, ¼).", "definitions": "Permittivities are relative and at fixed strain, stiffnesses are at fixed field, and piezoelectric constants are the proper ones. All are those of one domain, with no part from moving walls, hopping defects or a change of phase. Axis 3 is c, from a cation to the anion that it bonds along c, and the tensors are averaged about it. d33f = e33/C33 and e31f = e31 − e33·C13/C33 are a clamped film's, kt² = e33²/(e33² + ε₀·ε33·C33), and the sound speed is the longitudinal one at open circuit. Stiffnesses are the slopes of the stress in the strained state, and C13 is that of σ3. The effective polar frequency is that at which one vibration with all the Born charges' strength would give the ions' part of the permittivity. The shifts are means along axis 3, for a field or a strain along it, and linearity is tested only there. Coordinations are Hoppe's effective ones.", "known_errors": ["Mean errors of r²SCAN+rVV10 against measurements at room temperature, with marks that were set beforehand: undoped wurtzites' stiffness, 5% on 15 values (mark 10%); undoped wurtzites' piezoelectric constants, 17% on 6 values (mark 20%); undoped wurtzites' static permittivity, 8% on 5 values (mark 15%); AlScN's stiffness, 5% on 14 values (mark 10%) and 8% on 6 changes with doping (mark 50%); AlScN's piezoelectric constants e, 10% on 11 values (mark 20%) and 22% on 2 changes with doping (mark 50%); AlScN's piezoelectric constants d, 13% on 7 values (mark 30%); d33 in wurtzite alloys other than AlScN, 57% on 4 values (mark 30%), which misses; their gain in d33, 37% on 6 changes with doping (mark 50%); AlN alloys' coupling, 36% on 7 values (mark 30%) and 65% on 2 changes with doping (mark 50%), which misses; AlN alloys' sound speed, 6% on 5 values (mark 7%) and 20% on 3 changes with doping (mark 50%); AlN alloys' static permittivity, 19% on 8 values (mark 20%); wurtzites' optical permittivity, 12% on 11 values (mark 10%) and 37% on 5 changes with doping (mark 50%), which misses.", "For AlN and its alloys alone, the sizes were off by these amounts: static permittivity −35 to +15% (9 values); constants e −13 to +24% (14 values); constants d −22 to +28% (9 values); coupling −4 to +94% (7 values); stiffness −16 to +14% (19 values); optical permittivity −6 to −3% (3 values).", "Most alloys' measured values are films' or resonators', and laboratories differ by up to about half, so that error may not all be the method's. Strained films, GaN's piezoelectric constants and hosts other than AlN, GaN and ZnO weren't checked against measurements.", "Against denser k-meshes, in three alloys, the semilocal permittivities, stiffnesses and e33 moved by 0.2% at most, and the shears' e by under 2%.", "In 8 polar cells VASP, along our DFT code's patterns of shifts, differed on average by 12.6% in the ions' part of ε33, 1.2% in e33 and 0.3% in C33.", "In 12 nitride alloys, the standard deviation between two or three quasi-random arrangements was 0 to 8% in e33, 1 to 12% in d33f and 0 to 5% in ε33."], "phases": {"wurtzite": {"static_permittivity_33": {"r²SCAN+rVV10": 11.92, "r²SCAN": 11.92, "PBEsol": 12.93, "LDA": 12.65}, "static_permittivity_11": {"r²SCAN+rVV10": 9.15, "r²SCAN": 9.2, "PBEsol": 9.67, "LDA": 9.44}, "optical_permittivity_33": {"r²SCAN+rVV10": 4.87, "r²SCAN": 4.84, "PBEsol": 5.35, "LDA": 5.25}, "optical_permittivity_11": {"r²SCAN+rVV10": 4.69, "r²SCAN": 4.67, "PBEsol": 5.1, "LDA": 5.02}, "e33_C_per_m2": {"r²SCAN+rVV10": 2.56, "r²SCAN": 2.5, "PBEsol": 2.75, "LDA": 2.84}, "e31_C_per_m2": {"r²SCAN+rVV10": -0.57, "r²SCAN": -0.54, "PBEsol": -0.62, "LDA": -0.66}, "e15_C_per_m2": {"r²SCAN+rVV10": -0.12, "r²SCAN": -0.1, "PBEsol": -0.14, "LDA": -0.15}, "d33f_pm_per_V": {"r²SCAN+rVV10": 11.22, "r²SCAN": 10.88, "PBEsol": 13.63, "LDA": 13.56}, "e31f_C_per_m2": {"r²SCAN+rVV10": -1.85, "r²SCAN": -1.76, "PBEsol": -2.18, "LDA": -2.3}, "thickness_coupling_kt2_percent": {"r²SCAN+rVV10": 21.4, "r²SCAN": 20.5, "PBEsol": 24.6, "LDA": 25.6}, "C33_GPa": {"r²SCAN+rVV10": 228, "r²SCAN": 229, "PBEsol": 202, "LDA": 210}, "C11_GPa": {"r²SCAN+rVV10": 297, "r²SCAN": 295, "PBEsol": 280, "LDA": 295}, "C12_GPa": {"r²SCAN+rVV10": 111, "r²SCAN": 108, "PBEsol": 110, "LDA": 118}, "C13_GPa": {"r²SCAN+rVV10": 114, "r²SCAN": 112, "PBEsol": 114, "LDA": 121}, "C44_GPa": {"r²SCAN+rVV10": 118, "r²SCAN": 118, "PBEsol": 110, "LDA": 115}, "sound_speed_along_c_km_per_s": {"r²SCAN+rVV10": 7.86, "r²SCAN": 7.86, "PBEsol": 7.55, "LDA": 7.66}, "gap_eV": {"r²SCAN+rVV10": 3.63, "r²SCAN": 3.66, "PBEsol": 2.98, "LDA": 3.21, "HSE06": 4.37}, "lattice_constants_A": {"r²SCAN+rVV10": [3.303, 4.912], "r²SCAN": [3.308, 4.925], "PBEsol": [3.311, 4.901], "LDA": [3.284, 4.855]}, "what_explains_them_in_r²SCAN+rVV10": {"c_over_a": 1.487, "mean_u": 0.3989, "least_and_most_buckling_of_a_column_A": [0.17, 0.58], "volume_per_cation_site_A3": 23.21, "density_g_per_cm3": 4.697, "by_element": {"Al": {"coordination": 4.0, "bond_A": 1.928, "bader_charge_e": 2.49, "born_charge_11_33_e": [2.59, 2.77], "shift_against_N_pm_per_MV_per_cm": 0.28, "shift_against_N_pm_per_percent_of_strain": 1.25}, "Lu": {"coordination": 4.2, "bond_A": 2.188, "bader_charge_e": 1.96, "born_charge_11_33_e": [2.81, 3.32], "shift_against_N_pm_per_MV_per_cm": 0.46, "shift_against_N_pm_per_percent_of_strain": 2.29}, "N": {"coordination": 3.8, "bond_A": 1.948, "bader_charge_e": -2.4, "born_charge_11_33_e": [-2.63, -2.86]}}, "mean_stress_in_the_plane_GPa": 10.0, "effective_polar_frequency_11_33_per_cm": [581, 500], "ions'_part_of_the_permittivity_33": {"linear": 7.05, "between fields of ±1 MV/cm": 7.04}, "with_the_ions_clamped": {"e33_C_per_m2": -0.29, "C33_GPa": 374}, "ions'_part_of_e33_C_per_m2": {"linear": 2.85, "between strains of ±0.5%": 2.85}}}}, "changes": {"from": "AlN with Lu on 16.7% of the cation sites, as a (0001) film at 0% biaxial strain", "the wurtzite phase's static permittivity along c": {"r²SCAN+rVV10": 1.24, "r²SCAN": 1.2, "PBEsol": 1.55, "LDA": 1.54, "methods_agree_on_the_sign": "yes"}, "the wurtzite phase's e33, in C/m²": {"r²SCAN+rVV10": 0.71, "r²SCAN": 0.7, "PBEsol": 0.82, "LDA": 0.83, "methods_agree_on_the_sign": "yes"}, "the wurtzite phase's d33 with its plane clamped, in pm/V": {"r²SCAN+rVV10": 4.85, "r²SCAN": 4.7, "PBEsol": 6.37, "LDA": 6.31, "methods_agree_on_the_sign": "yes"}, "the wurtzite phase's thickness coupling kt², in %": {"r²SCAN+rVV10": 10.3, "r²SCAN": 10.0, "PBEsol": 12.4, "LDA": 12.7, "methods_agree_on_the_sign": "yes"}, "the wurtzite phase's C33, in GPa": {"r²SCAN+rVV10": -63, "r²SCAN": -62, "PBEsol": -64, "LDA": -67, "methods_agree_on_the_sign": "yes"}}, "r²SCAN+rVV10_structure_of_the_wurtzite_phase": {"cell_A": [[9.91, 0.0, 0.0], [0.0, 11.443, 0.0], [0.0, 0.0, 9.825]], "fractional_positions": {"Al": "0.0026 0.0009 0.0014; 0.1628 0.2469 0.9996; 0.9978 0.1619 0.2512; 0.1595 0.4084 0.2483; 0.9934 0.0006 0.5027; 0.1573 0.2502 0.5017; 0.9979 0.1663 0.7507; 0.1607 0.4103 0.7543; 0.0089 0.5048 0.9974; 0.1575 0.7558 0.0020; 0.0040 0.6735 0.2527; 0.1545 0.9217 0.2490; 0.9945 0.4984 0.5072; 0.1536 0.7576 0.5041; 0.9960 0.6684 0.7508; 0.1588 0.9223 0.7551; 0.3280 0.9995 0.0053; 0.4998 0.2505 0.0054; 0.3291 0.1738 0.2470; 0.5058 0.4021 0.2538; 0.5048 0.2427 0.4976; 0.3299 0.1599 0.7545; 0.3308 0.4894 0.0119; 0.4969 0.7548 0.9980; 0.5072 0.9245 0.2545; 0.5115 0.7550 0.5089; 0.4975 0.9193 0.7501; 0.8343 0.2487 0.9969; 0.6706 0.1600 0.2557; 0.6751 0.9979 0.5062; 0.8341 0.2501 0.5057; 0.6683 0.1665 0.7467; 0.8400 0.4190 0.7566; 0.6625 0.4978 0.9973; 0.8463 0.7517 0.0000; 0.8391 0.9199 0.2552; 0.6783 0.5010 0.5097; 0.8351 0.7498 0.5058; 0.6772 0.6727 0.7560; 0.8427 0.9143 0.7488", "Lu": "0.3301 0.0021 0.4846; 0.5029 0.4072 0.7393; 0.3280 0.6728 0.2355; 0.3274 0.4934 0.4775; 0.3278 0.6705 0.7434; 0.6693 0.0005 0.9861; 0.8402 0.4134 0.2384; 0.6695 0.6713 0.2389", "N": "0.9976 0.0040 0.1950; 0.1586 0.2462 0.1927; 0.9957 0.1638 0.4476; 0.1360 0.4054 0.4396; 0.9984 0.0048 0.6962; 0.1632 0.2457 0.6985; 0.9985 0.1652 0.9441; 0.1664 0.4118 0.9495; 0.0231 0.5154 0.1884; 0.1483 0.7665 0.1921; 0.9978 0.6637 0.4489; 0.1417 0.9129 0.4403; 0.0018 0.5004 0.7030; 0.1428 0.7643 0.6968; 0.0030 0.6660 0.9429; 0.1652 0.9202 0.9502; 0.3306 0.0044 0.2090; 0.5039 0.2405 0.1995; 0.3289 0.1909 0.4388; 0.5259 0.4059 0.4555; 0.3268 0.9969 0.7059; 0.4971 0.2222 0.6886; 0.3321 0.1661 0.9515; 0.4945 0.4144 0.9592; 0.3340 0.4747 0.2143; 0.4998 0.7746 0.1867; 0.3323 0.6890 0.4684; 0.5219 0.9126 0.4482; 0.3143 0.4883 0.6954; 0.5209 0.7591 0.7018; 0.3287 0.6612 0.9760; 0.4793 0.9120 0.9413; 0.6718 0.9997 0.2075; 0.8331 0.2294 0.1902; 0.6722 0.1622 0.4512; 0.8343 0.4156 0.4608; 0.6728 0.9991 0.7083; 0.8338 0.2523 0.7001; 0.6652 0.1872 0.9381; 0.8389 0.4184 0.9568; 0.6499 0.4894 0.1875; 0.8537 0.7620 0.1926; 0.6705 0.6649 0.4607; 0.8346 0.9148 0.4518; 0.6870 0.5106 0.7053; 0.8369 0.7518 0.6990; 0.6700 0.6697 0.9563; 0.8558 0.9083 0.9399"}}, "run_times": ["one phase's search with PET-MAD, and its r²SCAN+rVV10 relaxations in our DFT code (96 atoms): 242 s on 4 vCPUs (AMD EPYC).", "one phase's search with PET-MAD, and its r²SCAN+rVV10 relaxations in our DFT code (96 atoms): 133 s on 8 vCPUs (AMD EPYC).", "one phase's r²SCAN+rVV10 relaxations in our DFT code as a clamped film, with starts and steps from PET-MAD (96 atoms): 141 s on 8 vCPUs (AMD EPYC 9755).", "r²SCAN+rVV10 relaxations and responses to fields and strains, for 1 phase, in our DFT code (96 atoms): 1,275 s on 16 vCPUs (Intel Xeon).", "the phases relaxed again in r²SCAN, in our DFT code, with steps from PET-MAD (96 atoms): 163 s on 8 vCPUs (Intel Xeon).", "r²SCAN relaxations and responses to fields and strains, for 1 phase, in our DFT code (96 atoms): 1,584 s on 16 vCPUs (Intel Xeon).", "the phases relaxed again in PBEsol, in our DFT code, with steps from PET-MAD (96 atoms): 109 s on 8 vCPUs (Intel Xeon).", "PBEsol relaxations and responses to fields and strains, for 1 phase, in our DFT code (96 atoms): 615 s on 16 vCPUs (Intel Xeon 6975P-C).", "the phases relaxed again in LDA, in our DFT code, with steps from PET-MAD (96 atoms): 124 s on 8 vCPUs (AMD EPYC).", "LDA relaxations and responses to fields and strains, for 1 phase, in our DFT code (96 atoms): 504 s on 16 vCPUs (Intel Xeon 6975P-C).", "HSE06 single points in our DFT code, with a search for lower electronic states (96 atoms): 135 s on 16 vCPUs (AMD EPYC)."]}